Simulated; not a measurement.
{"formula": "Nb6RuPd", "space_group": "I4/mmm", "property": "Mössbauer parameters", "of": {"nucleus": "99Ru"}, "method": {"name": "r²SCAN", "program": "dft", "known_error": "In our tests its isomer shifts missed 11 measured ones by 0.06 mm/s on average, of a range of 1.9."}, "notes": ["The parameters are for atoms at rest. Velocities are for the γ ray of 89.4 keV. The coupling is eQVzz, for the excited level's tabulated quadrupole moment Q of +231 mb (Stone, IAEA, INDC(NDS)-0833, 2021).", "The isomer shift is against Ru metal, from the density at the nucleus by a straight line that is fitted to the measured shifts of 11 sites. Four of those are complex ions, which we calculated in salts of our own choice. We haven't compared this nucleus's calculated couplings with measured ones."], "values": {"sites": {"Ru": {"isomer_shift_mm_per_s": 0.1, "quadrupole_coupling_mm_per_s": -1.02, "Vzz_1e21_V_per_m2": -13.1, "asymmetry": 0, "Vzz_axis": "along c"}}}, "structure": {"cell": {"a": 4.608, "c": 12.863}, "sites": [["Nb", "4e", 0, 0, 0.2495], ["Nb", "8g", 0, 0.5, 0.1245], ["Ru", "2a", 0, 0, 0], ["Pd", "2b", 0, 0, 0.5]], "relaxed_in": "r²SCAN", "starting_structure": "a calculated one from the Alexandria database"}, "ground_state": {"method": "r²SCAN", "program": "dft", "energy_above_hull_meV_per_atom": 76, "magnetic_order": "none"}, "notes_on_the_results": {"notes": ["By Löwdin's projections, Ru's d orbitals hold 7.34 electrons, and dxy + dx²−y² − (dxz + dyz)/2 − dz² is −0.03, with z along the axis of Vzz. These counts move charge from anions to cations, so they compare only between sites with like neighbours, and to about 0.03 electron. A positive imbalance makes Vzz more positive, but uneven p orbitals, which aren't counted, often outweigh it."]}, "run_times": {"this_property": ["r²SCAN single point with electric field gradients (8 atoms, 3,087 k-points): 6 s on 16 vCPUs (AMD EPYC).", "r²SCAN single point with electric field gradients (8 atoms, 1,600 k-points): 26 s on 4 vCPUs (Intel Xeon).", "r²SCAN single point (8 atoms, 800 k-points): 20 s on 4 vCPUs (Intel Xeon).", "Together these used 4.7 vCPU-minutes."]}}